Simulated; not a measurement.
{"formula": "BiMnSe3", "space_group": "P2_1/m", "property": "orbital make-up of the electronic states", "method": {"name": "r²SCAN+rVV10, with Löwdin's projections of the states", "program": "our DFT code", "known_error": "In our tests on 61 crystals, our DFT code and VASP agreed within 0.05 eV on a centre and 1 point on a share nine times in ten, but another choice of orbitals often changes a share by 10 to 60% of itself, and typically moves a centre by 0.1 eV, or by 0.3 for an early metal's d and 0.7 for a metal's p."}, "notes": ["Our DFT code projects the states on free atoms' orbitals, made orthogonal by Löwdin's method, and our own script averages over energy, so counts and shares are approximate.", "A shell's centre is the mean energy of the middle 80% of its filled states, over all its element's atoms, and its marks are the means around their 10% and 90% points. Its count includes its share of the bonds, so a formally empty shell has one too.", "Energies are from the Fermi level, and states are counted down to −12 eV, or −17 for Bi 6s, Bi 6p and Se 4p. A shell may have gaps between its marks, so its centre is a mean and needn't be a level. Weight in a distant band can pull a mark far out, and the centre too.", "Densities of states are of both spins, and are converged to about 5%, except beside narrow peaks and in dips. Those at the Fermi level are averaged over about 0.1 eV, so beside a steep edge they take in its tail.", "The rest of the states lies in shells that aren't named, such as most elements' outer s, or in no orbital, as between the atoms. Most metals' empty p shells aren't projected on, so their neighbours' counts and shares take in part of that weight.", "These states are calculated without spin–orbit coupling, which would split Bi 6p and Se 4p.", "The remaining notes are on the crystal's structure and ground state.", "Without a U, r²SCAN+rVV10 can turn an insulating sulfide or selenide with moments into a metal, as r²SCAN did GaV₄S₈ in our tests, though most such metals had no gap in HSE06 either.", "r²SCAN+rVV10 can give a metal moments that are too large, or that the real one lacks, and can choose the wrong order."], "structure": {"cell": {"a": 6.379, "b": 3.922, "c": 10.142, "beta": 95.36}, "sites": [["Bi", "2e", 0.1635, 0.25, 0.1473], ["Mn", "2e", 0.2679, 0.25, 0.5122], ["Se", "2e", 0.553, 0.25, 0.356], ["Se", "2e", 0.7396, 0.25, 0.0385], ["Se", "2e", 0.9379, 0.25, 0.6337]], "relaxed_in": "r²SCAN+rVV10", "starting_structure": "a calculated one from the Alexandria database"}, "values": {"filled_shells": {"Bi 6s": {"electrons_per_atom": 2.0, "centre_eV": -10.79, "lower_mark_eV": -14.2, "upper_mark_eV": -4.3}, "Bi 6p": {"electrons_per_atom": 2.3, "centre_eV": null, "lower_mark_eV": null, "upper_mark_eV": -1.9}, "Mn 3d": {"electrons_per_atom": 5.3, "centre_eV": -3.54, "lower_mark_eV": -4.7, "upper_mark_eV": -1.8}, "Se 4p": {"electrons_per_atom": 4.6, "centre_eV": -2.98, "lower_mark_eV": -5.1, "upper_mark_eV": -1.1}}, "states_at_the_fermi_level_per_eV_per_atom": 0.34, "mean_states_per_eV_per_atom_in_ranges_from_the_fermi_level": {"−1.5 to 0 eV": 0.39, "−0.3 to 0 eV": 0.25, "0 to 0.3 eV": 0.39, "0 to 1.5 eV": 0.28}, "shares_at_the_fermi_level_percent": {"Se 4p": 68, "Mn 3d": 21, "Bi 6p": 4, "Bi 6s": 2, "the rest": 4}, "states_at_the_fermi_level_per_eV_per_atom_of_its_element": {"Bi 6s": 0.03, "Bi 6p": 0.074, "Mn 3d": 0.36, "Se 4p": 0.38}}, "ground_state": {"method": "r²SCAN+rVV10", "program": "our DFT code", "energy_above_hull_meV_per_atom": 62, "magnetic_order": "ferromagnetic"}, "notes_on_the_results": {"notes": ["Part of Bi 6p lies far down, among the s bands, which pull its lower mark down to −11.6 eV, and can pull its centre too, which comes out at −4.46 eV, so neither is given as a value.", "Within 1.5 eV of the Fermi level the density of states, per eV and atom and averaged over about 0.1 eV, is highest (0.73) at the lower end of that range. Within 1.5 eV of the Fermi level it is lowest (0.072) at +0.80 eV."]}, "run_times": {"this_property": ["Our DFT code, r²SCAN+rVV10 single point with density of states (10 atoms, 216 k-points, 1,309-point k-mesh for the density of states, spin-polarised): 2.6 min on 16 vCPUs (AMD EPYC)."]}}